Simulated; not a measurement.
{"formula": "LaAg3F12", "space_group": "R-3c", "property": "spin–orbit splittings at the band edges", "method": {"name": "r²SCAN with spin–orbit coupling", "program": "dft", "known_error": "In our tests on 11 semiconductors with no atom heavier than tellurium, r²SCAN's split-off energies were typically 5% under the measured ones (in Carrier and Wei, arXiv:cond-mat/0403409), while its gaps are usually too narrow, and its spin splittings have had only one test against measurement (Sakano et al., arXiv:1205.3005)."}, "notes": ["The bands, and so the gap, were made self-consistent with spin–orbit coupling, with no atom moved.", "The crystal has an inversion, which with time reversal keeps every level twofold, so no band's spins are split.", "Coordinates of k are in the reciprocal axes of the conventional cell.", "The remaining notes are on the crystal's structure and ground state.", "In our tests on oxides and fluorides of Cu or Ag that is beyond divalent, the gap in r²SCAN was typically 45 to 65% narrower than HSE06's, which may itself be too wide."], "structure": {"cell": {"a": 10.047, "c": 14.808}, "sites": [["Ag", "18e", 0.3595, 0, 0.25], ["La", "6a", 0, 0, 0.25], ["F", "36f", 0.0446, 0.5191, 0.4211], ["F", "36f", 0.08, 0.1758, 0.5954]], "relaxed_in": "r²SCAN", "starting_structure": "a calculated one from the Alexandria database"}, "values": {"r²SCAN_gap_without_the_coupling_eV": 2.01, "r²SCAN_gap_with_the_coupling_eV": 1.97, "valence_top_at": "Γ", "conduction_bottom_at": "zone-boundary point k = (0, 0.5, 1)", "valence_spin_splitting_meV": 0, "valence_spin_splitting_coefficient_α_eV_Å": 0, "conduction_spin_splitting_meV": 0, "conduction_spin_splitting_coefficient_α_eV_Å": 0}, "ground_state": {"method": "r²SCAN", "program": "dft", "energy_above_hull_meV_per_atom": 39, "magnetic_order": "none"}, "notes_on_the_results": {"notes": ["Without the coupling, neither edge is a threefold level that lies clear of the other bands, so no split-off energy is given.", "The remaining notes are on the crystal's structure and ground state.", "The crystal's relaxation began in space group R3c with 32 atoms in the primitive cell, and ended within 0.03 Å of the higher symmetry of space group R-3c."]}, "run_times": {"this_property": ["r²SCAN+SOC single point with band energies (32 atoms, 3×3×3 k-mesh, with a search for the band edges over many further k-points): 26 s on 16 vCPUs (AMD EPYC)."]}}